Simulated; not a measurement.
{"formula": "Mg5HfPd4", "space_group": "P4/mmm", "property": "a calculation that gave no result", "of": {"calculation": "a calculation of field gradients", "settings": {"element": "Mg", "spin_orbit": false}}, "method": {"name": "a calculation of field gradients, for the crystal as relaxed in r²SCAN", "program": "dft"}, "caution": "The crystal's structure or ground state is in some doubt; see the notes after the results.", "structure": {"cell": {"a": 3.094, "c": 17.669}, "sites": [["Mg", "1a", 0, 0, 0], ["Mg", "2g", 0, 0, 0.1859], ["Mg", "2g", 0, 0, 0.37], ["Hf", "1d", 0.5, 0.5, 0.5], ["Pd", "2h", 0.5, 0.5, 0.0931], ["Pd", "2h", 0.5, 0.5, 0.2778]], "relaxed_in": "r²SCAN", "starting_structure": "a calculated one from the Alexandria database"}, "ground_state": {"method": "r²SCAN", "program": "dft", "energy_above_hull_meV_per_atom": 75, "magnetic_order": "antiferromagnetic"}, "notes_on_the_results": {"notes": ["The electrons settled in another state when they were calculated again.", "The remaining notes are on the crystal's structure and ground state.", "DFT often gives a metal weak moments that the real one lacks, so this one's may not be real.", "In its magnetic order, a distortion strains the crystal by up to 0.4% and shifts atoms by up to 0.02 Å, which is averaged out in the structure that is given."]}, "run_times": {"this_calculation": ["r²SCAN single point with electric field gradients, 3 runs (40 atoms, spin-polarised): from 77 s (84 k-points) to 6.1 min (144 k-points) on 16 vCPUs (AMD EPYC), summing to 8.7 min."]}}